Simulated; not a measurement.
{"formula": "Zr2MnSi2", "space_group": "C2/m", "property": "relaxed structure and formation energy", "method": {"name": "r²SCAN", "program": "dft", "known_error": "On magnetic metals in our tests, it missed measured formation enthalpies by 0.08 eV per atom and volumes by 2% on average. Its competing phases and elements may have used any of our builds. Put on one zero, their energies agreed within 0.13 meV per atom in nine of ten, but about one magnetic run in fifty ended in another state."}, "notes": ["A learned potential took the relaxation's first steps, and DFT finished it. No distortion of lower symmetry was looked for, except any that an order of spins or orbitals brings, so the crystal may be unstable against one.", "The hull is built from a list of measured and predicted phases of these elements, in the same method. Most of those were relaxed by a learned potential and then loosely by DFT, which in a few left the potential's cell as it was.", "In our tests the cohesive energies of 22 transition metals missed by 0.4 eV per atom on average, and a compound carries its elements' errors in proportion.", "The states at the Fermi level are averaged over about 0.1 eV.", "A label such as Zr1 counts that element's sites, in the structure's order.", "The formation energy is relative to ω-Zr (lower in r²SCAN than its usual form), antiferromagnetic δ-Mn (lower in r²SCAN than its usual form) and diamond Si.", "Our list of phases has no other structure of this formula, so none was compared.", "r²SCAN can give a metal moments that are too large, or that the real one lacks, and can choose the wrong order."], "values": {"formation_energy_eV_per_atom": -0.808, "energy_above_hull_meV_per_atom": 45, "cohesive_energy_eV_per_atom": 5.6, "band_gap_eV": 0.0, "states_at_fermi_level_per_eV_per_atom": 0.39, "unenhanced_sommerfeld_coefficient_mJ_per_K2_per_mol_of_atoms": 0.92, "density_g_per_cm3": 5.8, "volume_Å3_per_atom": 16.82, "magnetic_order": "antiferromagnetic", "kind_of_order_is_decided_in_this_method": true, "net_moment_μB_per_formula_unit": 0.0, "dimensions_of_bonding": 3, "is_polar": false, "nearest_neighbours_Å": {"Mn–Si": 2.35, "Si–Si": 2.39, "Zr–Si": 2.74}, "neighbours": {"Zr1": "6 Si (2 at 2.74, 2 at 2.79 and 2 at 2.83 Å), 4 Mn (2 at 2.91, 1 at 3.00 and 1 at 3.07 Å) and 5 Zr at 3.33 to 3.61 Å [1 more Si at 3.51 Å]", "Zr2": "6 Si at 2.77 to 2.96 Å, 2 Mn at 3.10 Å and 7 Zr at 3.39 to 3.61 Å", "Mn": "4 Si (2 at 2.35, 1 at 2.45 and 1 at 2.51 Å), 6 Zr at 2.91 to 3.10 Å and 2 Mn at 2.95 Å", "Si1": "3 Mn (2 at 2.35 and 1 at 2.45 Å), 1 Si at 2.39 Å and 5 Zr (1 at 2.77, 2 at 2.79 and 2 at 2.83 Å)", "Si2": "1 Si at 2.42 Å, 1 Mn at 2.51 Å and 7 Zr at 2.74 to 2.96 Å"}, "lowest_mixture_of_other_formulas": [{"formula": "ZrMnSi", "space_group": "Pnma", "share_of_atoms": 0.6, "formation_energy_eV_per_atom": -0.768, "structure_is_from": "the Materials Project"}, {"formula": "ZrSi", "space_group": "Cmcm", "share_of_atoms": 0.4, "formation_energy_eV_per_atom": -0.98, "structure_is_from": "the Materials Project"}], "energy_above_that_mixture_meV_per_atom": 45}, "structure": {"cell": {"a": 10.364, "b": 3.857, "c": 9.598, "beta": 118.75}, "sites": [["Zr", "4i", 0.0073, 0, 0.177], ["Zr", "4i", 0.1925, 0, 0.6063], ["Mn", "4i", 0.2791, 0, 0.1278], ["Si", "4i", 0.3683, 0, 0.9331], ["Si", "4i", 0.4827, 0, 0.6158]], "relaxed_in": "r²SCAN", "before_relaxation": {"source": "a guess, made by putting other elements into another crystal's structure, and relaxing or resizing it with learned potentials", "space_group": "C2/m", "cell": {"a": 10.321, "b": 3.872, "c": 9.519, "beta": 118.4}, "sites": [["Zr", "4i", 0.0092, 0, 0.1793], ["Zr", "4i", 0.1905, 0, 0.6068], ["Mn", "4i", 0.2782, 0, 0.1278], ["Si", "4i", 0.3677, 0, 0.9347], ["Si", "4i", 0.4844, 0, 0.6177]]}}, "notes_on_the_results": {"notes": ["The relaxed crystal is itself among the listed phases, one built by analogy with a form of Zr₂CoSi₂."]}, "run_times": {"relaxation_and_ground_state": ["The learned potential PET-OMat, first guess at the structure, which DFT may not use (10 atoms): 8 s on 4 vCPUs (AMD EPYC).", "r²SCAN single point, 2 runs (10 atoms): 15 s (64 k-points, spin-polarised) and 18 s (288 k-points, light settings) on 4 vCPUs (AMD EPYC).", "r²SCAN single point, 19 runs (spin-polarised): from 8 s (10 atoms, 300 k-points, light settings) to 53 s (20 atoms, 320 k-points) on 16 vCPUs (AMD EPYC), summing to 6.4 min.", "r²SCAN relaxation, 5 runs: from 16 s (10 atoms, 240 k-points, 7 steps) to 82 s (20 atoms, 120 k-points, spin-polarised, 5 steps) on 16 vCPUs (AMD EPYC), summing to 3.1 min.", "r²SCAN single point with band energies (20 atoms, 320 k-points, bands at 188 k-points, spin-polarised): 67 s on 16 vCPUs (AMD EPYC).", "Together these used 2.9 vCPU-hours."]}}